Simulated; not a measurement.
{"formula": "MoSCl", "space_group": "F-43m", "property": "band gap under pressure", "method": {"name": "r²SCAN, from cells of slightly less and more volume with the shape and atoms relaxed, at 0 K", "program": "dft", "known_error": "In our tests of r²SCAN on nine mostly stiff crystals without moments, the gap's dE/d ln V was on average 1.0 eV from the measured one and its dE/dP 7 meV per GPa, though a soft crystal's error per GPa can be many times that."}, "structure": {"cell": {"a": 9.759}, "sites": [["Mo", "16e", 0.1005, 0.1005, 0.1005], ["S", "16e", 0.8662, 0.8662, 0.8662], ["Cl", "16e", 0.3684, 0.3684, 0.3684]], "relaxed_in": "r²SCAN", "starting_structure": "a calculated one from the Materials Project"}, "values": {"gap_slope_with_pressure_meV_per_GPa": 23.5, "gap_slope_with_log_volume_eV": -1.53, "least_direct_gap_slope_with_log_volume_eV": -1.37, "hydrostatic_bulk_modulus_GPa": 65.0}, "ground_state": {"method": "r²SCAN", "program": "dft", "energy_above_hull_meV_per_atom": 0, "band_gap_eV": 1.1, "magnetic_order": "none"}, "notes_on_the_results": {"notes": ["With 2% less and more volume (steps of 0.02 in ln V), and the shape and atoms relaxed, the pressure changes by +1.36 and −1.24 GPa, which is a bulk modulus of 65.0 GPa.", "The r²SCAN gap changes by +28 meV when squeezed and by −33 meV when stretched, so dE/d ln V is −1.53 eV and dE/dP is 23.5 meV per GPa.", "The least direct gap changes by +28 meV when squeezed and by −27 meV when stretched, so its dE/d ln V is −1.37 eV and its dE/dP is 21.0 meV per GPa.", "The remaining notes are on the crystal's structure and ground state.", "At its size, the gap in r²SCAN is typically 20 to 40% too narrow, by our tests, and can be under half the real one."]}, "run_times": {"this_property": ["r²SCAN relaxation in a fixed cell, 3 runs (12 atoms, 6×6×6 k-mesh): from 26 s (3 steps) to 39 s (4 steps) on 4 vCPUs (Intel Xeon), summing to 1.7 min.", "r²SCAN single point with band energies, 3 runs (12 atoms, 4×4×4 k-mesh): from 12 s (bands at 22 k-points) to 17 s (bands at 23 k-points) on 4 vCPUs (Intel Xeon), summing to 41 s.", "Together these used 9.6 vCPU-minutes."]}}